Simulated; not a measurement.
{"material": "amorphous Sb₉Ge₈Te₈₃", "nominal_atomic_percent": {"Ge": 8.0, "Sb": 9.0, "Te": 83.0}, "how_its_cells_were_made": "A learned potential (a NEP) cooled 6 melts of about 100 atoms (starting temperature 1200 K) at 0.7 K/ps, under 0.3 GPa, and another, PET-MAD, annealed them. VASP, in r²SCAN+rVV10 without spin, then relaxed each glass's atoms and volume at 0 K. The melts were cooled under a load, which was chosen to bring six trial glasses near their measured densities. So fast a quench leaves more disorder than a real glass has, and the composition may really crystallise or unmix.", "cells": 6, "density": {"method": "The volume that VASP's r²SCAN+rVV10 gave after the learned potential's quench.", "known_error": "It was about 4% under the measured density in 32 chalcogenide glasses and films.", "g_per_cm3": 5.67}, "thermal_conductivity": {"method": "Calculated by the harmonic theory of Allen and Feldman, in r²SCAN+rVV10 without spin, by our plane-wave PAW DFT code. That relaxed each cell's atoms again at its volume, to 0.003 eV/Å, and found its force constants by perturbation theory, at 300 eV and Γ. They were interpolated to 4×4×4 wavevectors, with the long-ranged forces of the Born charges. Those forces are left out in cells 1, 3, 5 and 6, and the levels there are smeared by 0.05 eV. A mode's diffusivity sums its couplings to the others by the heat flux, and we gave that sum's delta function a Gaussian's standard deviation of 0.24 to 0.26 meV, which is four spacings of the lower half of the modes. The modes have Bose–Einstein statistics, and the structure is frozen at every temperature. Anharmonicity, the long free paths of sound waves, any electrons' heat and a film's interfaces are left out.", "known_error": "It usually reads low, and it failed its check on changes. For about 35 chalcogenide glasses and films at room temperature, it gave a median of about 0.75 of the measured value, and 0.6 to 1.15 for eight in ten. Most bulk selenides read about 0.7, as did Ge₂Sb₂Te₅, the best-measured film, while one laboratory's films and two Te-rich glasses mostly read high. It followed the changes among bulk Ge–Ga–Se glasses, but among like tellurides it did worse than assuming none. Other temperatures are unchecked, and many such glasses soften or crystallise below 600 K.", "numerical_tests": "In tests on about ten chalcogenide cells, another k-point moved the value at 300 K by up to 4%, and the recommended 500 eV by about 1% at most. Leaving out the Born charges' forces lowered it by 2 to 6%. VASP's force constants, with our own sum, gave 7% more in one cell. Twice the atoms moved GeSe₂'s by −1 ± 3%.", "cautions": ["Some of these results are doubtful; see the notes after them."], "at_300_k_w_per_m_k": 0.143, "its_standard_error_over_the_cells": 0.004, "by_cell_at_300_k_w_per_m_k": {"1": 0.15, "2": 0.153, "3": 0.141, "4": 0.142, "5": 0.128, "6": 0.146}, "thermal_diffusivity_at_300_k_mm2_per_s": 0.127, "by_temperature_w_per_m_k": {"100 K": 0.136, "150 K": 0.14, "200 K": 0.142, "250 K": 0.143, "300 K": 0.143, "400 K": 0.144, "500 K": 0.144, "600 K": 0.144}, "notes_on_the_results": {"cautions": ["In cells 1, 2 and 6, some interpolated modes away from Γ are imaginary, and are left out.", "In cell 2, halving or doubling the Gaussian changes the value at 100 K by 10%.", "Cell 1: Its response to a field was very uneven, or off by over 10% by the program's estimate, so it was run again without the field."]}}, "minimum_thermal_conductivity": {"method": "Cahill and Pohl's formula, for comparison, with the speeds of sound from Voigt's averages of VASP's r²SCAN+rVV10 elastic constants. For those a learned potential proposed how the ions follow a strain.", "known_error": "It reads high. For about 35 chalcogenides, the value at 300 K was a median 1.3 times the measured one, and 1.1 to 2.1 for eight in ten. Such cells' Young's moduli average about 14% under the measured ones, so the speeds are probably a little low.", "longitudinal_and_transverse_speeds_km_per_s": [2.2, 1.2], "at_300_k_w_per_m_k": 0.23, "at_high_temperature_w_per_m_k": 0.24}, "thermodynamics": {"method": "Our harmonic sums over the same r²SCAN+rVV10 modes of our DFT code, at constant volume.", "known_error": "They weren't checked against measurements. They leave out anharmonicity, expansion, the glass transition and the configurational entropy.", "heat_capacity_j_per_g_k": {"100 K": 0.171, "150 K": 0.187, "200 K": 0.194, "250 K": 0.197, "300 K": 0.199, "400 K": 0.201, "500 K": 0.202, "600 K": 0.202}, "vibrational_entropy_at_300_k_j_per_k_and_mole_of_atoms": 50.7, "zero_point_energy_mev_per_atom": 17.1}, "vibrations": {"method": "Our sums over the same harmonic r²SCAN+rVV10 modes and Allen–Feldman diffusivities of our DFT code, with the cells pooled. A participation ratio is 1 where all atoms share a mode's energy equally.", "known_error": "They weren't checked against measurements. In four cells of various glasses, VASP's wavenumbers agreed within about 5 cm⁻¹ (root mean square). So small a cell describes the lowest band poorly, and overstates a localised mode's participation ratio.", "columns": ["per cent of the modes", "their mean diffusivity in mm²/s", "per cent of the conductivity at 300 K", "their mean participation ratio at Γ", "per cent of the infrared intensity at Γ, by the Born charges of cells 2 and 4"], "by_wavenumber_per_cm": {"0 to 20": [4.0, 0.457, 14.8, 0.44, 2.0], "20 to 40": [13.9, 0.261, 29.1, 0.49, 7.9], "40 to 60": [17.2, 0.181, 25.0, 0.5, 12.8], "60 to 80": [17.3, 0.125, 17.2, 0.44, 18.0], "80 to 100": [9.8, 0.074, 5.8, 0.28, 14.3], "100 to 120": [6.5, 0.046, 2.3, 0.15, 11.8], "120 to 140": [8.7, 0.04, 2.7, 0.19, 12.2], "140 to 160": [9.0, 0.03, 2.1, 0.17, 8.9], "160 to 180": [6.8, 0.015, 0.8, 0.1, 3.8], "180 to 200": [1.7, 0.003, 0.0, 0.04, 1.6], "200 to 220": [2.7, 0.004, 0.1, 0.03, 3.1], "220 to 240": [2.2, 0.003, 0.0, 0.03, 3.5], "240 to 260": [0.2, 0.0, 0.0, 0.02, 0.0]}}, "run_times": ["r²SCAN+rVV10 relaxation, perturbation theory with a field and Allen–Feldman sums in our DFT code, 3 runs (97 to 104 atoms): 2,923 to 4,599 s each on 16 vCPUs (AMD EPYC).", "r²SCAN+rVV10 relaxation, perturbation theory and Allen–Feldman sums in our DFT code, 4 runs (97 to 104 atoms): 3,146 to 3,921 s each on 16 vCPUs (AMD EPYC)."]}